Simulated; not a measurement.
{"formula": "K2Mg2AsP", "space_group": "P4mm", "property": "point defect", "of": {"defect": "As on P's site"}, "method": {"name": "r²SCAN+rVV10 supercell at one k-point, searched from several starting structures in PBEsol, corrected for its size, and set against HSE06's band edges", "program": "VASP 6.6.1, with our DFT code for the band edges and the permittivity, and pydefect 0.10.1 for the correction"}, "notes": ["Charges from +2 to −2 were calculated, in a supercell of 48 atoms whose images lie 11.8 Å apart. There, at one mean-value k-point, away from Γ, VASP relaxed 16 defect structures with PBEsol, and then, with r²SCAN+rVV10, the best at each charge that the defect held. A relaxation stops, often at its first step in the second functional, once it is predicted to gain under 4 meV more in the first or 8 meV in the second, and that gain is counted. One that runs out of steps may have up to 50 meV left. The size correction (after Kumagai and Oba) uses a static permittivity of 8.2 to 11.2 by axis.", "An electron that might trap itself beside it wasn't sought. Only the nearest neighbours are listed, so longer bonds may be left out.", "The remaining notes are on the crystal's structure and ground state.", "The gap in r²SCAN+rVV10 is typically 20 to 30% too narrow, by our tests."], "caution": "Some of these results are doubtful; see the notes after them.", "values": {"host_band_gap_eV": 2.27, "stable_charges": [0], "transition_levels": [], "formation_energy_with_fermi_level_at_valence_band_top_eV": {"0": -0.03}, "formation_energy_with_fermi_level_in_mid_gap_eV": -0.03, "growth_for_these_energies": {"favours_the_defect": "most", "chemical_potentials_from_elements_at_0_K_eV": {"As": -0.37, "P": -0.26}, "in_equilibrium_with": ["solid KMgAs from the Materials Project", "solid KMgP from the Materials Project"]}}, "structure": {"cell": {"a": 4.481, "c": 7.607}, "sites": [["K", "1a", 0, 0, 0], ["K", "1b", 0.5, 0.5, 0.2791], ["Mg", "2c", 0.5, 0, 0.645], ["As", "1a", 0, 0, 0.4495], ["P", "1b", 0.5, 0.5, 0.8278]], "relaxed_in": "r²SCAN+rVV10", "starting_structure": "a calculated one from the Open Quantum Materials Database"}, "ground_state": {"method": "r²SCAN+rVV10", "program": "our DFT code", "energy_above_hull_meV_per_atom": 2, "magnetic_order": "none"}, "notes_on_the_results": {"notes": ["Aligned by the mean electrostatic potential, HSE06's valence-band top lies 0.25 eV below r²SCAN+rVV10's, and its conduction-band bottom level with r²SCAN+rVV10's, whose gap is 2.03 eV with the supercell's settings. Unless it is said below, a deep level stays put while those edges move, so its depth changes by that edge's shift.", "The defect is neutral at every Fermi level, with no level in the gap.", "At a charge of 0, it has 4 Mg at 2.70 Å and 5 K at 3.39 to 3.43 Å, where P had 4 Mg at 2.64 Å and 5 K at 3.43 Å.", "These energies put the crystal 2 meV per atom above its competing phases of other formulas, which is within the functional's error, so it is taken as level with them, which narrows the chemical potentials' range or fixes them.", "With the Fermi level at the valence-band top, the formation energy is 1.54 eV at a charge of +2. By these runs that charge is never stable, and in a larger cell the defect may not keep it.", "When neutral it costs about nothing, so it mixes freely with the host."], "on_the_method": {"known_error": "This sort of defect wasn't checked systematically, but donors' levels deeper than 0.1 eV were 0.4 eV from measured ones on average, and anion vacancies' 0.6 eV; formation energies were 0.5 eV off for Schottky and Frenkel pairs, nearly all in halides, and a like calculation of neutral oxygen vacancies was 0.8 eV off."}}, "run_times": {"this_property": ["Our DFT code, r²SCAN single point, 2 runs (6 atoms): 7 s (75 k-points) and 12 s (294 k-points) on 4 vCPUs (Intel Xeon).", "Our DFT code, r²SCAN single point with band energies, 3 runs (6 atoms): from 5 s (128 k-points, bands at 4 k-points) to 18 s (75 k-points, bands at 64 k-points) on 4 vCPUs, summing to 29 s.", "Our DFT code, HSE06 single point with band energies (6 atoms, 75 k-points, bands at 2 k-points): 14 s on 16 vCPUs (AMD EPYC).", "Our DFT code, r²SCAN DFPT Γ-point phonons, permittivity and Born charges with their ground state (6 atoms, 100 k-points, further k-points of its own for the field's response): 39 s on 4 vCPUs (AMD EPYC).", "pydefect, finite-size charge corrections, 16 runs: 2 to 3 s each on 4 vCPUs (AMD EPYC), summing to 37 s.", "Its runs, timed or not, include those on the perfect crystal, and any on an element, but not those behind its hull of competing phases."]}}